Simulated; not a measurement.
{"formula": "C14H9Cl2N3O3S", "space_group": "P-1", "property": "effective masses", "method": {"name": "r²SCAN+rVV10 without spin–orbit coupling or phonons, as the bare bands' conductivity masses, averaged over each edge's carriers at 300 K", "program": "The DFT code and BoltzTraP2 26.3.1"}, "notes": ["A carrier's mass is the harmonic mean over directions.", "The distance to the next band is the least at one k-point, among the states within 0.1 eV of the edge.", "A density-of-states mass gives the effective density of states at 300 K, and can lie under the conductivity mass where a band isn't parabolic.", "Values are capped at 50 mₑ. A heavier mass is only rough, and the interpolation's noise can make it far too light.", "Coordinates of k are in the reciprocal axes of the conventional cell."], "caution": "Some of these results are doubtful; see the notes after them.", "structure": {"cell": {"a": 6.866, "b": 8.085, "c": 13.775, "alpha": 73.75, "beta": 81.89, "gamma": 77.64}, "sites": [["C", "2i", 0.008, 0.2338, 0.0371], ["C", "2i", 0.0627, 0.6769, 0.1392], ["C", "2i", 0.103, 0.4052, 0.8358], ["C", "2i", 0.1092, 0.7615, 0.0389], ["C", "2i", 0.1454, 0.4599, 0.6492], ["C", "2i", 0.1727, 0.3165, 0.0113], ["C", "2i", 0.2202, 0.4021, 0.9114], ["C", "2i", 0.2437, 0.7442, 0.5515], ["C", "2i", 0.3051, 0.0192, 0.431], ["C", "2i", 0.3068, 0.8411, 0.4471], ["C", "2i", 0.3686, 0.112, 0.3351], ["C", "2i", 0.3731, 0.761, 0.3675], ["C", "2i", 0.4359, 0.0347, 0.2553], ["C", "2i", 0.4376, 0.8575, 0.2725], ["H", "2i", 0.1567, 0.6728, 0.1966], ["H", "2i", 0.1942, 0.6197, 0.7276], ["H", "2i", 0.1876, 0.5483, 0.4971], ["H", "2i", 0.2616, 0.3158, 0.0705], ["H", "2i", 0.2564, 0.0834, 0.4918], ["H", "2i", 0.3478, 0.4676, 0.8915], ["H", "2i", 0.3798, 0.622, 0.3787], ["H", "2i", 0.4898, 0.1116, 0.1828], ["H", "2i", 0.4919, 0.7934, 0.212], ["O", "2i", 0.2327, 0.8069, 0.6242], ["O", "2i", 0.3243, 0.3605, 0.3916], ["O", "2i", 0.4184, 0.3819, 0.2325], ["N", "2i", 0.1506, 0.5024, 0.7362], ["N", "2i", 0.2018, 0.5809, 0.5614], ["N", "2i", 0.3701, 0.2972, 0.3183], ["S", "2i", 0.0868, 0.277, 0.6381], ["Cl", "2i", 0.0504, 0.8705, 0.8382], ["Cl", "2i", 0.3212, 0.8555, 0.0097]], "relaxed_in": "r²SCAN+rVV10", "starting_structure": "a measured one from the Crystallography Open Database"}, "values": {"electron_mass_mₑ": 11, "electron_masses_by_direction_mₑ": {"at 9° from [110]": 4.3, "along [1−10]": 28, "normal to the ab plane": "over 50"}, "electron_density_of_states_mass_mₑ": 10, "effective_density_of_conduction_states_at_300_K_per_cm3": 8.4e+20, "conduction_bottom_at": "zone-boundary point k = (0.5, 0, 0)", "distance_to_the_next_conduction_band_eV": 0.0, "hole_mass_mₑ": 46, "hole_masses_by_direction_mₑ": {"at 20° from [110]": 31, "at 13° from [1−10]": "over 50", "at 7° from the normal to the ab plane": "over 50"}, "hole_density_of_states_mass_mₑ": 14, "effective_density_of_valence_states_at_300_K_per_cm3": 1.3e+21, "valence_top_at": "near k = (0.11, 0.33, 0)", "distance_to_the_next_valence_band_eV": 0.02}, "ground_state": {"method": "r²SCAN+rVV10", "program": "dft", "energy_above_hull_meV_per_atom": 369, "magnetic_order": "none"}, "notes_on_the_results": {"notes": ["Electrons, whose edge lies at the zone-boundary point k = (0.5, 0, 0): 4.30 mₑ at 9° from [110], 28.5 along [1−10] and 410 normal to the ab plane, with a harmonic mean of 11.1. Their density-of-states mass, with all bands and valleys, is 10.4 mₑ. At the edge's own wavevector, the next band lies 0.05 eV higher. Among the states within 0.1 eV of the edge, that vertical distance falls to zero.", "Holes, whose edge lies at a point near k = (0.11, 0.33, 0): 31.3 mₑ at 20° from [110], 50 at 13° from [1−10] and 77 at 7° from the normal to the ab plane, with a harmonic mean of 46.3. Their density-of-states mass, with all bands and valleys, is 14.0 mₑ. At the edge's own wavevector, the next band lies 0.06 eV lower. Among the states within 0.1 eV of the edge, that vertical distance falls to about 0.02 eV.", "HSE06 puts the valence top at Γ, so the holes' masses may differ from these.", "The remaining notes are on the crystal's structure and ground state.", "Its volume ends 6% smaller than in the measured structure from which it began. The calculation leaves out thermal and zero-point expansion.", "In our tests on crystals of molecules, so narrow a gap in r²SCAN+rVV10 was typically 25 to 40% narrower than HSE06's, which may itself be too narrow."], "on_the_method": {"known_error": "We have no test on crystals of molecules or on bands as narrow as its electrons' and holes', whose masses depend strongly on the functional, and whose real carriers often hop as small polarons."}}, "run_times": {"this_property": ["r²SCAN+rVV10 single point with band energies, 5 runs (64 atoms, 18 k-points): from 20 s (bands at 1 k-point) to 72 s (bands at 320 k-points) on 16 vCPUs, summing to 3.3 min.", "BoltzTraP2, band interpolation and Boltzmann transport (64 atoms, 6 bands, 286 irreducible k-points): 4 s on 4 vCPUs (Intel Xeon).", "Together these used 53 vCPU-minutes."]}}